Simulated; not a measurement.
{"formula": "Ga2Sn2S5", "space_group": "Pna2_1", "property": "relaxed structure and ground state", "method": {"name": "AM05", "program": "VASP 6.6.1", "in_general": "The crystal is relaxed with density functional theory in VASP, a plane-wave PAW code, using AM05, a GGA functional, with spin. DFT starts from a learned potential's guess (PET-MAD or PET-OMat) where that lies near the starting structure, and from the starting structure too where the guess goes far. A few collinear magnetic orders are tried wherever a moment survives, and the relaxation keeps the starting symmetry unless such an order lowers it. All this is at 0 K, for perfectly ordered crystals, without zero-point energy, spin–orbit coupling, a Hubbard U or long-range dispersion forces. VASP gives the energies, forces and stresses, and our own optimiser moves the atoms and the cell, with the stress corrected for the finite cutoff."}, "values": {"volume_Å3_per_atom": 23.67, "density_g_per_cm3": 4.19, "band_gap_eV": 1.58, "least_direct_gap_eV": 1.67, "magnetic_order": "none"}, "structure": {"cell": {"a": 12.481, "b": 6.285, "c": 10.862}, "sites": [["Ga", "4a", 0.1807, 0.1479, 0], ["Ga", "4a", 0.2323, 0.6428, 0.1673], ["Sn", "4a", 0.0173, 0.4482, 0.5238], ["Sn", "4a", 0.0424, 0.0456, 0.3012], ["S", "4a", 0.0042, 0.1381, 0.059], ["S", "4a", 0.0607, 0.6398, 0.2452], ["S", "4a", 0.1708, 0.9705, 0.8154], ["S", "4a", 0.212, 0.4881, 0.6438], ["S", "4a", 0.2251, 0.4933, 0.9777]], "relaxed_in": "AM05", "starting_structure": "a measured one from the Crystallography Open Database", "before_relaxation": {"space_group": "Pna2_1", "cell": {"a": 12.41, "b": 6.22, "c": 10.88}, "sites": [["Ga", "4a", 0.1804, 0.145, 0], ["Ga", "4a", 0.2321, 0.6374, 0.1695], ["Sn", "4a", 0.0212, 0.4455, 0.527], ["Sn", "4a", 0.0452, 0.0508, 0.3004], ["S", "4a", 0.0031, 0.138, 0.0578], ["S", "4a", 0.0595, 0.6377, 0.246], ["S", "4a", 0.1711, 0.964, 0.8156], ["S", "4a", 0.2142, 0.4879, 0.6471], ["S", "4a", 0.2271, 0.4934, 0.9778]]}}, "measured": ["Measured at an unlisted temperature: a = 12.410 Å, b = 6.220 Å and c = 10.880 Å (Acta Crystallographica C 39, 814, 1983; COD 2020143). The relaxed volume is 1.4% larger. In the measured cell, the relaxed fractional coordinates put every atom within 0.06 Å of its measured place."], "notes_on_the_results": {"notes": ["Relaxed Ga₂Sn₂S₅: space group Pna2_1, 36 atoms in the primitive cell, 23.67 Å³ per atom, 4.19 g/cm³", "Neighbours: Ga1 and Ga2 have 4 S at 2.25 to 2.30 Å [GaS₄ tetrahedron, angles 100 to 118°]. Sn1 has 5 S at 2.64 to 3.30 Å [1 more S at 3.71 Å]. Sn2 has 4 S (3 at 2.63 to 2.74 and 1 at 3.08 Å) [SnS₄, all to one side, with angles of 75 to 157°; 2 more S at 3.49 to 3.53 Å]. S1 and S2 have 1 Ga at 2.29 to 2.30 Å and 3 Sn (2 at 2.63 to 2.74 and 1 at 3.08 to 3.30 Å). S3 and S4 have 2 Ga at 2.29 to 2.30 Å (108 to 111° apart) and 1 Sn at 2.67 to 2.77 Å. S5 has 2 Ga at 2.25 and 2.26 Å (108° apart) and 1 Sn at 3.09 Å. The shortest Sn–Sn distance is 3.51 Å, Ga–Sn 3.53 Å and Ga–Ga 3.66 Å.", "Elemental S couldn't be calculated in AM05, so there is no formation energy.", "Magnetism: no moments survive from a start with parallel spins.", "Band gap (AM05): 1.58 eV, indirect, from a point near k = (0, 0.2, 0) to a point near k = (0.42, 0.33, 0.06). At their nearest, the two edges' k-points lie 0.25 Å⁻¹ apart. The least direct gap is 1.67 eV, at a point near k = (0, 0.3, 0). Here k is in the reciprocal axes of the conventional cell."]}, "run_times": {"this_calculation": ["The learned potential PET-MAD, first guess at the structure, which DFT may not use (36 atoms): 17 s on 4 vCPUs (AMD EPYC).", "VASP, AM05 single point, 2 runs (36 atoms): 4.7 min (8 k-points, spin-polarised, light settings) and 4.9 min (45 k-points) on 32 vCPUs.", "The learned potential PET-OMat, finite-difference Hessian to precondition DFT's relaxation (36 atoms): 14 s on 4 vCPUs (AMD EPYC).", "VASP, AM05 relaxation (36 atoms, 8 k-points, 4 steps): 6.5 min on 32 vCPUs (Intel Xeon).", "VASP, AM05 single point with band energies (36 atoms, 12 k-points, bands at 87 k-points): 22 min on 32 vCPUs (Intel Xeon).", "Together these used 21 vCPU-hours."]}}